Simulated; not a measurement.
{"formula": "K3Ce3PaS8", "space_group": "R-3m", "property": "effective masses", "method": {"name": "r²SCAN+rVV10 without spin–orbit coupling or phonons, as the bare bands' conductivity masses, averaged over each edge's carriers at 300 K", "program": "The DFT code and BoltzTraP2 26.3.1"}, "notes": ["A carrier's mass is the harmonic mean over directions.", "The distance to the next band is the least at one k-point, among the states within 0.1 eV of the edge.", "A density-of-states mass is that of one band with both spins which would hold as many carriers.", "The moments are held in their order, which a real crystal may have lost at 300 K. Another order, even of nearly the same energy, can halve or double a heavy mass.", "Values are capped at 50 mₑ. A heavier mass is only rough, and the interpolation's noise can make it far too light.", "In reality an actinide's 5f bands are much changed by spin–orbit coupling and by correlation, which are left out, so the figures for any edge that is made of them are only a rough guide.", "The remaining notes are on the crystal's structure and ground state.", "Few compounds of Pa have been made, so a missing competing phase is likelier than usual.", "r²SCAN leaves the 4f electron of trivalent Ce at the Fermi level, which can make an insulator a metal. A partly filled 4f shell has several states in r²SCAN, and a calculation can end in one that is up to 0.1 eV per atom above the lowest.", "A partly filled 5f shell has several states in r²SCAN, and a calculation can end in one that is up to 0.1 eV per atom above the lowest, with another gap and another ranking of the magnetic orders.", "r²SCAN puts the filled 5f levels of protactinium too high and the empty ones too low, so the real gap may be much wider than r²SCAN's.", "With spin–orbit coupling a gap in r²SCAN+rVV10 is usually too narrow, so it needn't be nearer the real one than the gap without.", "r²SCAN+rVV10 can choose the wrong magnetic order, or give one to a crystal that really has none."], "caution": "Some of these results are doubtful; see the notes after them.", "values": {"electron_mass_mₑ": 10, "electron_masses_by_direction_mₑ": {"in the ab plane": 14, "along c": 6.2}, "electron_density_of_states_mass_mₑ": 3.0, "effective_density_of_conduction_states_at_300_K_per_cm3": 1.3e+20, "conduction_bottom_at": "Γ", "distance_to_the_next_conduction_band_of_its_spin_eV": 0.01, "distance_to_the_conduction_bottom_of_the_other_spin_eV": 0.22, "hole_mass_mₑ": 40, "hole_masses_by_direction_mₑ": {"in the ab plane": 27, "along c": "over 50"}, "hole_density_of_states_mass_mₑ": 7.9, "effective_density_of_valence_states_at_300_K_per_cm3": 5.6e+20, "valence_top_at": "Γ", "distance_to_the_next_valence_band_of_its_spin_eV": 0.24, "distance_to_the_valence_top_of_the_other_spin_eV": 2.44}, "structure": {"cell": {"a": 8.374, "c": 21.923}, "sites": [["K", "9d", 0.5, 0, 0.5], ["Ce", "9e", 0.5, 0, 0], ["Pa", "3a", 0, 0, 0], ["S", "6c", 0, 0, 0.2637], ["S", "18h", 0.1598, 0.8402, 0.0672]], "relaxed_in": "r²SCAN+rVV10", "starting_structure": "a calculated one from the Alexandria database"}, "ground_state": {"method": "r²SCAN+rVV10", "program": "dft", "energy_above_hull_meV_per_atom": 30, "magnetic_order": "ferromagnetic", "kind_of_order_is_decided_in_this_method": false}, "notes_on_the_results": {"notes": ["Holes, whose edge lies at Γ: 27.3 mₑ in the ab plane and 1100 along c, with a harmonic mean of 40.4. Their density-of-states mass, that of one band with both spins which would hold as many carriers as all their valleys do, is 7.92 mₑ. At the edge's own wavevector, the next band of its spin lies 0.30 eV lower. Among the states within 0.1 eV of the edge, that vertical distance falls to about 0.24 eV. The other spin's edge lies about 2.44 eV lower.", "The gap of these bands, 0.52 eV, is well under HSE06's, 1.75, so their edges may be other states than the real ones, or have other shapes.", "The conduction band may be cerium's 4f, which r²SCAN misplaces.", "A check of the slopes at some points suggests that the interpolation makes the electrons about 8% too heavy.", "The remaining notes are on the crystal's structure and ground state.", "The ground state's moments on protactinium are the spins alone, without the orbital moments that spin–orbit coupling brings. The real moments on protactinium, and their order, may be quite different, or they may vanish.", "The magnetic order is undecided, since the lowest states are too close to rank with confidence.", "The magnetic order is in doubt, since the runs that ranked the orders may have filled the orbitals differently."], "on_the_method": {"known_error": "We have no test on magnets or on bands as narrow as its electrons' and holes', whose masses depend strongly on the functional, and whose real carriers often hop as small polarons."}}, "run_times": {"this_property": ["r²SCAN+rVV10 single point with band energies, 5 runs (15 atoms, 108 k-points, spin-polarised): from 4.0 min to 9.3 min (both of those: bands at 320 k-points) on 16 vCPUs, summing to 32 min.", "BoltzTraP2, band interpolation and Boltzmann transport (15 atoms, 19 bands, 74 irreducible k-points): 6 s on 4 vCPUs (Intel Xeon).", "Together these used 8.6 vCPU-hours."]}}